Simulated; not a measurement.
{"formula": "Pb2YSbO6", "space_group": "C2/m", "property": "Bader charges", "method": {"name": "r²SCAN, with Bader's analysis of the density", "program": "our DFT code", "known_error": "In our tests on over 100 crystals, our DFT code's and VASP's mean charges of an element differed by 0.01 e in the median, and by about 0.3 e at most, in perchlorates, where our DFT code's match a calculation with all the electrons."}, "notes": ["A Bader charge is not an oxidation state: in a salt it's usually smaller, and in an alloy it also counts how the atoms share the space.", "Our own script averages the atoms' charges, and gives any maximum of the density on a bond between two like atoms of a non-metal or metalloid to those atoms.", "The values leave out spin–orbit coupling.", "The remaining notes are on the crystal's structure and ground state.", "A real form can lie above another if it is made at high pressure or temperature. DFT can also misrank two forms, as r²SCAN puts rutile above anatase, and hcp Co above bcc.", "The gap in r²SCAN is typically 20 to 30% too narrow, by our tests.", "With spin–orbit coupling a gap in r²SCAN is usually too narrow, so it needn't be nearer the real one than the gap without."], "structure": {"cell": {"a": 10.034, "b": 5.853, "c": 5.955, "beta": 124.88}, "sites": [["Pb", "4i", 0.2452, 0, 0.7221], ["Y", "2a", 0, 0, 0], ["Sb", "2d", 0, 0.5, 0.5], ["O", "4i", 0.267, 0, 0.1945], ["O", "8j", 0.0478, 0.2604, 0.3161]], "relaxed_in": "r²SCAN", "starting_structure": "a calculated one from the Materials Project"}, "values": {"mean_charges_e": {"Pb": 1.39, "Y": 2.25, "Sb": 3.07, "O": -1.35}, "mean_basin_volumes_Å3": {"Pb": 20.8, "Y": 11.9, "Sb": 8.8, "O": 13.5}}, "ground_state": {"method": "r²SCAN", "program": "our DFT code", "energy_above_hull_meV_per_atom": 21, "magnetic_order": "none"}, "notes_on_the_results": {"notes": ["The remaining notes are on the crystal's structure and ground state.", "Another structure of this formula, a measured one (COD 4338415) in space group C2/c, lies 9 meV per atom below the crystal."]}, "run_times": {"this_property": ["Our DFT code, r²SCAN single point with Bader charges (10 atoms, 294 k-points): 20 s on 4 vCPUs (AMD EPYC)."]}}